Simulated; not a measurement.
{"formula": "CaPtIrO6", "space_group": "P-31c", "property": "Bader charges", "method": {"name": "r²SCAN, with Bader's analysis of the density", "program": "our DFT code", "known_error": "In our tests on over 100 crystals, our DFT code's and VASP's mean charges of an element differed by 0.01 e in the median, and by about 0.3 e at most, in perchlorates, where our DFT code's match a calculation with all the electrons."}, "notes": ["A Bader charge is not an oxidation state: in a salt it's usually smaller, and in an alloy it also counts how the atoms share the space.", "Our own script averages the atoms' charges, and gives any maximum of the density on a bond between two like atoms of a non-metal or metalloid to those atoms.", "The values leave out spin–orbit coupling.", "The remaining notes are on the crystal's structure and ground state.", "The magnetic orders were compared without spin–orbit coupling, which is strong on Ir, and can change which is lowest.", "r²SCAN can choose the wrong magnetic order, or give one to a crystal that really has none."], "caution": "The crystal's structure or ground state is in some doubt; see the notes after the results.", "structure": {"cell": {"a": 5.213, "c": 9.876}, "sites": [["Ca", "2b", 0, 0, 0], ["Pt", "2c", "1/3", "2/3", 0.25], ["Ir", "2d", "2/3", "1/3", 0.25], ["O", "12i", 0.0083, 0.3682, 0.6434]], "relaxed_in": "r²SCAN", "starting_structure": "a calculated one from the Alexandria database"}, "values": {"mean_charges_e": {"Ca": 1.67, "Pt": 1.71, "Ir": 2.2, "O": -0.93}, "mean_basin_volumes_Å3": {"Ca": 12.3, "Pt": 12.5, "Ir": 11.0, "O": 13.4}}, "ground_state": {"method": "r²SCAN", "program": "our DFT code", "energy_above_hull_meV_per_atom": 11, "magnetic_order": "antiferromagnetic"}, "notes_on_the_results": {"notes": ["The remaining notes are on the crystal's structure and ground state.", "Without a U, the gap in r²SCAN of a compound with moments on an open d shell can be several times too narrow."]}, "run_times": {"this_property": ["Our DFT code, r²SCAN single point with Bader charges (18 atoms, 196 k-points, spin-polarised): 23 s on 16 vCPUs (AMD EPYC)."]}}